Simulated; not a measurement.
{"formula": "Ba2Ti2O5", "space_group": "P4/mmm", "property": "electric field gradients and quadrupole couplings", "method": {"name": "r²SCAN+U (U = 1.4 eV on Ti)", "program": "dft", "known_error": "In our tests on 74 crystals, none a known magnet or with a U, 83 quadrupole couplings lay typically 10% from the measured ones, but small ones can be far off, and in four salts with nearly degenerate d orbitals Fe's Mössbauer splittings were mostly 1.6 to 3 times too large."}, "notes": ["The gradients are for atoms at rest. Vzz is the tensor's principal value of largest size. A coupling is the size of eQVzz/h, for the isotope's tabulated quadrupole moment Q (Stone, IAEA, INDC(NDS)-0833, 2021). A site's number counts its element's sites in the structure's order.", "The gradients are those of the magnetic state, whose order, uneven filling of the orbitals or slight distortion can give a site a gradient or an asymmetry that the structure's symmetry forbids. Where it makes a site's atoms differ, the largest is given. An NQR line leaves out the hyperfine field of that order, which would split it.", "The remaining notes are on the crystal's structure and ground state.", "r²SCAN+U can choose the wrong magnetic order, or give one to a crystal that really has none.", "A U can give moments to a compound with one d electron that really has none, as it does the metal SrVO₃, and VO₂, whose ions really pair."], "caution": "Some of these results are doubtful; see the notes after them.", "structure": {"cell": {"a": 3.981, "c": 8.2}, "sites": [["Ba", "1a", 0, 0, 0], ["Ba", "1b", 0, 0, 0.5], ["Ti", "2h", 0.5, 0.5, 0.2396], ["O", "1c", 0.5, 0.5, 0], ["O", "4i", 0, 0.5, 0.2575]], "relaxed_in": "r²SCAN+U (U = 1.4 eV on Ti)", "starting_structure": "a calculated one from the Open Quantum Materials Database"}, "values": {"sites": {"Ba1": {"Vzz_1e21_V_per_m2": -1.14, "asymmetry": 0.0, "isotope": "137Ba", "quadrupole_coupling_size_MHz": 6.48, "highest_NQR_line_MHz": 3.24}, "Ba2": {"Vzz_1e21_V_per_m2": -14.3, "asymmetry": 0.0, "isotope": "137Ba", "quadrupole_coupling_size_MHz": 81.4, "highest_NQR_line_MHz": 40.7}, "Ti": {"Vzz_1e21_V_per_m2": 3.86, "asymmetry": 0.0, "Vzz_axis": "along c (towards a neighbouring O)", "isotope": "49Ti", "quadrupole_coupling_size_MHz": 23.0, "highest_NQR_line_MHz": 4.94}, "O1": {"Vzz_1e21_V_per_m2": 3.57, "asymmetry": 0.0, "isotope": "17O", "quadrupole_coupling_size_MHz": 2.21, "highest_NQR_line_MHz": 0.664}, "O2": {"Vzz_1e21_V_per_m2": -3.18, "asymmetry": 0.08, "isotope": "17O", "quadrupole_coupling_size_MHz": 1.97, "highest_NQR_line_MHz": 0.59}}}, "ground_state": {"method": "r²SCAN+U", "program": "dft", "energy_above_hull_meV_per_atom": 60, "magnetic_order": "antiferromagnetic"}, "notes_on_the_results": {"notes": ["At Ba1, Ba2, O1 and O2, a coarser mesh of k-points may change the gradient by up to a quarter, or by 0.04 × 10²¹ V/m² where it is small.", "The remaining notes are on the crystal's structure and ground state.", "Another structure of this formula, one from the Materials Project in space group Imma, lies 12 meV per atom below the crystal.", "The lowest calculated mixture of competing phases rests on the fitted energy of Ti, with which that metal's compounds are usually off by 0.1 eV for each of its atoms, and seldom by over 0.3. Alloys and other metal-rich compounds of Ti are left out in r²SCAN+U, and one of them might lower the mixture.", "The electrons with a U may settle in several states, and this is the lowest that a search found in this cell.", "The crystal comes out as a metal with its U, which suits insulators: a U favours moments, and an order of charges or orbitals that would open a gap can be missed."]}, "run_times": {"this_property": ["r²SCAN+U single point with electric field gradients, 2 runs (18 atoms, spin-polarised): 15 s (324 k-points) and 25 s (768 k-points) on 16 vCPUs (AMD EPYC)."]}}